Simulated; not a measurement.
{"formula": "CsCOF3", "space_group": "P2_1/c", "property": "dielectric response", "method": {"name": "r²SCAN perturbation theory, at 0 K", "program": "dft", "known_error": "In our tests against measurements, in r²SCAN, electronic permittivities of main-group and closed-shell compounds were typically 4% too high (65 crystals), and static ones under 20 were 4% off (85, mostly measured at room temperature)."}, "notes": ["The indices and the reflectance, at normal incidence, hold well below the gap and above the vibrations, and the polarisability is by Clausius and Mossotti's relation. A single permittivity is a mean over directions, and the single index and the reflectance follow from the mean electronic permittivity. The principal indices are listed lowest first, and the birefringence is their spread.", "Tensors have x along a and y in the plane of a and b, and a Born tensor is that of the atom at its site's listed position, with a row for each direction of the field. An element's sites are numbered in the structure's order.", "The listed frequencies are harmonic, at Γ and transverse, with each degenerate set given once. Stability away from Γ wasn't calculated.", "The remaining notes are on the crystal's structure and ground state.", "The gap of a halide in r²SCAN is typically 25 to 35% too narrow, by our tests."], "caution": "Some of these results are doubtful; see the notes after them.", "values": {"static_permittivity": 5.21, "electronic_permittivity": 1.98, "ionic_permittivity": 3.23, "refractive_index": 1.41, "principal_refractive_indices": [1.4, 1.403, 1.416], "birefringence": 0.015, "reflectance_below_the_gap": 0.029, "electronic_polarisability_Å3_per_formula_unit": 6.4, "static_permittivity_tensor": [[5.4, 0, -0.27], [0, 4.87, 0], [-0.27, 0, 5.35]], "electronic_permittivity_tensor": [[2.0, 0, 0], [0, 1.97, 0], [0, 0, 1.96]], "born_charges_e": [{"site": "Cs", "mean": 1.3, "tensor": [[1.27, -0.02, 0.02], [0, 1.28, 0.01], [0.02, 0.01, 1.35]]}, {"site": "C", "mean": 2.72, "tensor": [[3.11, -0.41, -0.08], [-0.47, 2.64, 0.05], [-0.11, 0.11, 2.39]]}, {"site": "O", "mean": -1.33, "tensor": [[-1.71, -0.47, 0.11], [-0.47, -1.27, 0.06], [0.11, 0.08, -1.02]]}, {"site": "F1", "mean": -0.86, "tensor": [[-0.56, 0.11, 0.15], [0.12, -0.7, -0.46], [0.16, -0.47, -1.33]]}, {"site": "F2", "mean": -0.89, "tensor": [[-0.61, 0.19, -0.12], [0.19, -1.21, 0.53], [-0.1, 0.5, -0.84]]}, {"site": "F3", "mean": -0.93, "tensor": [[-1.5, 0.39, -0.07], [0.35, -0.74, 0.04], [-0.07, 0.05, -0.56]]}], "infrared_active_frequencies_cm-1": [32, 36, 45, 46, 54, 55, 68, 82, 84, 87, 89, 106, 111, 117, 126, 412, 415, 416, 417, 546, 552, 579, 579, 586, 587, 792, 793, 854, 857, 901, 975, 1571, 1573], "permittivity_that_each_adds": [0.04, 0.46, 0.14, 0.12, 0.0, 0.56, 0.06, 0.31, 0.07, 0.05, 0.11, 0.18, 0.29, 0.41, 0.02, 0.0, 0.0, 0.0, 0.0, 0.02, 0.02, 0.01, 0.0, 0.0, 0.0, 0.05, 0.0, 0.09, 0.03, 0.12, 0.0, 0.05, 0.02], "other_optical_frequencies_cm-1": [18, 34, 36, 39, 41, 43, 46, 60, 63, 76, 83, 84, 85, 90, 105, 106, 115, 119, 411, 411, 416, 416, 550, 553, 575, 575, 586, 586, 797, 797, 865, 885, 893, 914, 1583, 1591], "highest_polar_longitudinal_frequency_cm-1": 1630}, "structure": {"cell": {"a": 5.906, "b": 7.764, "c": 9.513, "beta": 90.67}, "sites": [["Cs", "4e", 0.2289, 0.1567, 0.1811], ["C", "4e", 0.2397, 0.7062, 0.0645], ["O", "4e", 0.0689, 0.7076, 0.5818], ["F", "4e", 0.2659, 0.6282, 0.9324], ["F", "4e", 0.2746, 0.5668, 0.1582], ["F", "4e", 0.4504, 0.703, 0.5797]], "relaxed_in": "r²SCAN", "starting_structure": "a calculated one from the Materials Project"}, "ground_state": {"method": "r²SCAN", "program": "dft", "energy_above_hull_meV_per_atom": 0, "magnetic_order": "none"}, "notes_on_the_results": {"notes": ["Of the 3.23 that the ions add to the mean permittivity, 0.56 comes from the vibration at 55 cm⁻¹ (kinetic energy 71% F and 20% Cs), 0.46 from that at 36 cm⁻¹ (88% F) and 0.41 from that at 117 cm⁻¹ (39% O, 33% F and 21% Cs). The polar vibrations' mean frequency, weighted by what each adds and taken over inverse squares, is 62 cm⁻¹.", "The lowest optical vibration's kinetic energy is 71% F and 23% Cs, and the highest one's 63% C and 37% O.", "The lowest frequency is too near zero to tell whether the crystal would distort, since for such a vibration a real one under 20 cm⁻¹ can't be told from an imaginary one.", "The structure's symmetry forbids piezoelectricity."]}, "run_times": {"this_property": ["r²SCAN DFPT Γ-point phonons, permittivity and Born charges with their ground state (24 atoms, 24 k-points, further k-points of its own for the field's response): 42 s on 16 vCPUs (AMD EPYC)."]}}